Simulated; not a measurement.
{"material": "amorphous N₃₈Si₃₆B₂₆ at 2.853 g/cm³", "family": "covalent amorphous films", "design": {"base": "B", "second": "Si", "second_percent": 36, "third": "N", "third_percent": 38, "fourth": null, "fourth_percent": 0, "packing": 100}, "nominal_atomic_percent": {"B": 26.0, "N": 38.0, "Si": 36.0}, "method": "One cell of this glass, which learned potentials quenched from the melt and DFT then relaxed. One cell's values scatter about the glass's. Springs hindered gas molecules from forming while it was hot, and where there is Si they also hinder any O from bonding to C or H. The density is an input. So fast a quench leaves far more dangling bonds than a real film has, and the composition may really crystallise or unmix. VASP then calculated the cells in r²SCAN+rVV10 at one k-point, without spin. A cell counts as relaxed if no force is over 0.15 eV/Å. A learned potential proposes how the ions follow a strain or a field, and directions in which it slides are pinned. That can leave one cell's modulus a fifth too high. The moduli are Voigt's averages, an upper bound. Neighbours are counted within 0.4 Å of the sum of their covalent radii but not across four-membered rings, and their means are over the atoms other than hydrogen. The mean bond length averages each kind of bond's median, and leaves out bonds to hydrogen. The formation energy is from the elements' crystals and molecules, whose runs had their own cutoff and k-meshes, with no correction. The electrons' responses are plain r²SCAN's. The spectrum is of independent electrons on a finer mesh, with the empty bands raised by HSE06's shift. The index is at 633 nm, from ε∞ in a finite field, with that spectrum's dispersion. A defect's absorption can pull a cell's index below √ε∞.", "check_against_measurements": {"summary": "Against measurements on deposited films, at their measured densities, this method's mean error, and its root-mean-square error in a change, were: Young's modulus 15% high and 31% (9 cases, and 4 with no value); index 31% high and 76% (10 cases, and 7 with no value); dielectric constant κ 4% low and 23% (13 cases, and 1 with no value). Over amorphous materials of all sorts, they were 1% high and 2% for 50 bond lengths, and 1% high and 13% for 53 coordination numbers. The index did no better than predicting no change. No formation energy or thermal conductivity was compared.", "properties": {"Young's modulus": {"bar": "missed, with an error in a change of 31%, against a bar of 22% and 143% for predicting no change", "least_change_taken_as_resolved": "37%"}, "dielectric constant κ": {"bar": "missed, with an error in a change of 23%, against a bar of 15% and 40% for predicting no change", "least_change_taken_as_resolved": "27%"}, "mean bond length": {"bar": "missed, with an error in a change of 2.7% among films, against a bar of 2% and 22% for predicting no change", "least_change_taken_as_resolved": "4%"}, "mean coordination number": {"bar": "missed, with an error in a change of 13% (15% among films), against a bar of 10% and 69% for predicting no change", "least_change_taken_as_resolved": "17%"}}, "failed": {"refractive index": "an error in a change of 76%, against a bar of 3.5% and 18% for predicting no change"}}, "atoms_in_the_cell": {"B": 26, "N": 38, "Si": 36}, "density_g_per_cm3": 2.853, "youngs_modulus_gpa": 217.601, "mean_coordination": 3.64, "mean_bond_length_angstrom": 1.815, "formation_energy_ev_per_atom": -0.529, "pressure_gpa": 1.434, "bulk_modulus_gpa": 135.923, "shear_modulus_gpa": 88.228, "hse06_gap_between_levels_at_gamma_ev": 0.471, "failures": ["It gave no response to a field. Its ε∞ was very uneven or far too large, as a level in the gap can make it, and is left out."], "structure_from_the_learned_potential": {"cubic_cell_side_angstrom": 10.202, "positions_angstrom": {"B": [[5.541, 5.824, 2.367], [0.529, 9.23, 4.431], [7.361, 4.311, 2.033], [1.837, 7.586, 3.031], [6.397, 9.955, 1.859], [8.885, 2.457, 0.898], [3.928, 3.66, 6.235], [7.196, 7.67, 2.581], [0.853, 2.447, 9.606], [3.531, 4.232, 2.463], [4.966, 8.008, 1.425], [8.385, 3.452, 7.787], [7.977, 3.172, 5.273], [4.773, 5.247, 0.313], [8.506, 9.619, 3.213], [5.738, 6.117, 9.27], [7.467, 1.782, 3.082], [8.189, 7.004, 6.249], [2.109, 5.155, 5.331], [9.351, 7.313, 3.859], [9.489, 1.195, 4.549], [4.899, 4.038, 8.436], [9.179, 3.837, 3.236], [7.527, 5.667, 4.093], [3.484, 0.385, 6.3], [1.11, 5.156, 3.612]], "N": [[6.341, 1.15, 2.248], [2.035, 3.066, 9.03], [0.072, 3.202, 0.483], [2.628, 5.033, 3.808], [5.022, 4.382, 5.471], [5.631, 5.224, 8.065], [7.475, 3.645, 6.606], [4.456, 4.044, 9.792], [1.016, 1.198, 2.016], [0.426, 0.426, 4.926], [3.579, 0.681, 3.298], [8.528, 6.506, 7.673], [2.602, 4.301, 6.428], [9.454, 8.759, 3.797], [9.178, 2.328, 5.362], [9.518, 6.847, 5.385], [2.572, 9.371, 0.913], [4.482, 3.145, 2.969], [6.947, 6.211, 5.511], [1.625, 8.959, 3.399], [5.246, 9.381, 1.148], [8.578, 4.526, 4.41], [3.979, 1.527, 0.608], [6.857, 2.425, 4.392], [8.076, 6.809, 3.31], [5.922, 7.159, 2.101], [4.501, 3.028, 7.476], [8.244, 3.081, 2.296], [8.551, 0.823, 3.496], [4.356, 5.321, 1.745], [0.374, 3.941, 3.058], [0.603, 6.578, 3.126], [2.555, 3.633, 1.516], [0.554, 1.081, 9.537], [2.269, 6.76, 5.663], [6.49, 4.906, 3.156], [7.42, 9.083, 2.402], [6.296, 7.494, 9.146]], "Si": [[4.678, 1.632, 2.21], [5.613, 3.645, 4.086], [4.408, 9.818, 4.626], [6.314, 4.91, 6.518], [3.732, 9.448, 7.942], [9.989, 5.13, 5.469], [7.636, 2.836, 9.552], [7.38, 9.022, 6.248], [9.771, 2.207, 6.978], [3.937, 10.076, 0.118], [6.003, 8.882, 8.187], [8.565, 0.179, 7.679], [9.641, 8.4, 0.114], [0.76, 7.829, 5.988], [9.653, 5.036, 7.821], [0.649, 0.009, 8.188], [6.28, 0.818, 5.294], [2.711, 6.559, 8.983], [3.236, 2.993, 0.07], [0.618, 6.72, 1.309], [1.458, 1.003, 6.212], [9.908, 0.637, 0.846], [7.535, 5.008, 0.225], [2.974, 7.639, 1.026], [7.959, 7.043, 9.226], [3.253, 1.887, 4.922], [1.105, 2.911, 1.924], [9.894, 4.947, 0.074], [5.106, 1.457, 7.188], [2.176, 10.192, 2.395], [5.304, 7.472, 5.239], [0.907, 7.947, 8.409], [6.659, 0.853, 8.883], [1.847, 4.504, 8.01], [3.299, 6.703, 4.09], [3.574, 7.263, 6.924]]}}, "structure_relaxed_by_dft": {"cubic_cell_side_angstrom": 10.202, "positions_angstrom": {"B": [[5.543, 5.835, 2.385], [0.514, 9.264, 4.418], [7.334, 4.312, 2.027], [1.839, 7.584, 3.104], [6.408, 9.95, 1.844], [8.867, 2.457, 0.9], [3.94, 3.663, 6.232], [7.219, 7.671, 2.574], [0.816, 2.476, 9.589], [3.535, 4.224, 2.452], [4.966, 7.998, 1.446], [8.403, 3.452, 7.786], [7.97, 3.189, 5.272], [4.77, 5.249, 0.306], [8.508, 9.626, 3.199], [5.756, 6.118, 9.258], [7.465, 1.793, 3.052], [8.215, 7.03, 6.266], [2.148, 5.152, 5.343], [9.359, 7.325, 3.863], [9.476, 1.215, 4.518], [4.907, 4.024, 8.438], [9.172, 3.832, 3.241], [7.534, 5.675, 4.074], [3.485, 0.352, 6.276], [1.102, 5.144, 3.652]], "N": [[6.341, 1.152, 2.221], [2.016, 3.063, 9.047], [0.051, 3.223, 0.484], [2.637, 5.01, 3.829], [5.019, 4.401, 5.473], [5.633, 5.222, 8.066], [7.473, 3.668, 6.598], [4.467, 4.035, 9.796], [1.023, 1.193, 1.98], [0.429, 0.459, 4.886], [3.573, 0.682, 3.285], [8.548, 6.481, 7.67], [2.597, 4.3, 6.446], [9.455, 8.773, 3.796], [9.153, 2.323, 5.36], [9.544, 6.863, 5.387], [2.586, 9.338, 0.929], [4.492, 3.145, 2.959], [6.93, 6.244, 5.495], [1.645, 8.958, 3.434], [5.248, 9.368, 1.142], [8.572, 4.531, 4.403], [3.97, 1.518, 0.603], [6.846, 2.438, 4.384], [8.102, 6.801, 3.292], [5.93, 7.168, 2.126], [4.502, 3.02, 7.477], [8.235, 3.086, 2.291], [8.541, 0.834, 3.474], [4.366, 5.32, 1.743], [0.37, 3.928, 3.091], [0.633, 6.587, 3.158], [2.548, 3.635, 1.516], [0.504, 1.109, 9.499], [2.311, 6.757, 5.663], [6.485, 4.912, 3.165], [7.436, 9.084, 2.375], [6.311, 7.499, 9.089]], "Si": [[4.681, 1.631, 2.2], [5.61, 3.658, 4.088], [4.42, 9.819, 4.59], [6.319, 4.924, 6.522], [3.637, 9.417, 7.932], [9.96, 5.128, 5.458], [7.657, 2.844, 9.555], [7.356, 8.995, 6.211], [9.617, 2.082, 7.0], [3.937, 10.065, 0.123], [5.926, 8.897, 8.188], [8.511, 0.063, 7.785], [9.693, 8.416, 0.095], [0.797, 7.822, 6.005], [9.663, 5.027, 7.83], [0.621, 0.039, 8.15], [6.29, 0.853, 5.27], [2.769, 6.482, 9.012], [3.239, 2.991, 0.071], [0.616, 6.727, 1.355], [1.457, 1.053, 6.159], [9.893, 0.652, 0.836], [7.483, 5.007, 0.229], [2.984, 7.588, 1.049], [7.987, 7.054, 9.217], [3.256, 1.906, 4.911], [1.093, 2.917, 1.924], [9.851, 4.99, 0.113], [5.137, 1.463, 7.186], [2.168, 10.181, 2.391], [5.365, 7.467, 5.254], [1.054, 7.992, 8.427], [6.609, 0.869, 8.924], [1.836, 4.506, 8.034], [3.344, 6.68, 4.073], [3.613, 7.243, 6.948]]}}, "run_times": ["melt and quenches on learned NEPs in LAMMPS, and an anneal on PET-MAD-S 1.6, 6 runs (100 atoms): 4,914 to 6,397 s each on 4 vCPUs (AMD EPYC).", "r²SCAN+rVV10 relaxation in VASP, 5 runs (100 atoms): 388 to 566 s each on 16 vCPUs (AMD EPYC).", "r²SCAN response to a field in VASP, 3 runs (100 atoms): 1,248 to 1,553 s each on 16 vCPUs (AMD EPYC).", "r²SCAN+rVV10 force constants in VASP, 3 runs (100 atoms): 287 to 764 s each on 16 vCPUs (AMD EPYC, Intel Xeon).", "r²SCAN+rVV10 elastic constants in VASP, 5 runs (100 atoms): 495 to 955 s each on 16 vCPUs (AMD EPYC, Intel Xeon).", "HSE06 levels in VASP, 3 runs (100 atoms): 105 to 119 s each on 16 vCPUs (AMD EPYC).", "r²SCAN optical spectrum in VASP, 3 runs (100 atoms): 202 to 472 s each on 16 vCPUs (AMD EPYC, Intel Xeon)."]}